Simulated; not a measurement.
{"material": "amorphous Y₀.₈Ta₀.₂O₁.₀₃N₀.₄₄ on 4H-SiC", "family": "amorphous insulators on GaN and silicon carbide", "design": {"channel": "4H-SiC", "host": "Y", "guest": "Ta", "share": 0.2, "nitrogen": 0.3}, "what": "one cell of amorphous Y₀.₈Ta₀.₂O₁.₀₃N₀.₄₄", "formula": "Ta8Y32N18O41", "method": "Quenched from the melt with the learned potential PET-MAD, which also gave the vibrations, and relaxed with its cell in r²SCAN (our DFT code). The gap with vibrations is from one snapshot, so its difference from the gap at rest is noisy. A gap is at Γ. It passes over one filled level for every 20 anions, and up to as many empty ones that are spread over fewer than ten atoms. The optical permittivity is from r²SCAN in VASP.", "check_against_measurements": {"summary": "Barriers for holes were compared with 18 photoemission values from three groups, mostly of simple oxides on GaN. A change of insulator within one group's values was 0.63 eV off, against 1.03 eV for predicting no change, but among the metal oxides alone it was hardly better than predicting no change. Barriers for electrons failed the same check (1.6 eV off, no better than no change), and oxynitrides, the interface's own dipole and the other properties are unchecked.", "properties": {"barrier for holes": {"bar": "missed, with an error in a change of 0.63 eV, where 0.5 was allowed and predicting no change gives 1.03", "least_change_taken_as_resolved": "0.65 eV"}}, "failed": {"barrier for electrons": "an error in a change of 1.63 eV, against a bar of 0.50 and 1.60 for predicting no change"}}, "known_limit": "Against 12 measured cases on GaN and SiC, ten of this method's conduction edges were within about 0.8 eV, as often high as low. MgO's was about 3 eV too low, and that of an oxide of Al and Ti 1.5 eV too high. So a change in the barrier for electrons between insulators was no better than predicting none.", "caveats": ["By our own rule, a cell is partly crystallised if its cations' strongest Bragg peak is over half a perfect crystal's. Glassy ones have 0.15 to 0.4 of it, and some lie between.", "The hybrid's gaps of these glasses can miss those of real films by about 2 eV either way. Silica's is 9.9 eV against a measured 8.9 (Afanas'ev and Stesmans, 2000), and MgO's barriers on GaN are 2.3 eV for holes and 0.1 for electrons, against a measured 1.2 and 2.8 (Supardan and colleagues, 2019)."], "quench_ps": 13.8, "partly_crystallised": false, "density_g_cm3": 5.748, "optical_permittivity_zz": 4.506, "gap_ev": {"r2scan": 3.06, "hse06": 3.838, "dielectric_dependent_pbe0": 4.361, "dielectric_dependent_pbe0_with_vibrations": 4.327}, "cations": {"Ta": {"anions_around": 5.0, "median_bond_angstrom": 2.011}, "Y": {"anions_around": 6.094, "median_bond_angstrom": 2.319}}, "largest_force_left_ev_angstrom": 0.051, "structure_from_learned_potential": {"lattice_angstrom": [[11.459, 0.0, 0.0], [0.0, 11.459, 0.0], [0.0, 0.0, 11.459]], "sites_fractional": [["O", 0.6168, 0.6858, 0.1812], ["Y", 0.8221, 0.7105, 0.6108], ["Y", 0.8929, 0.3938, 0.0373], ["Y", 0.9305, 0.6577, 0.2674], ["O", 0.6586, 0.6145, 0.6816], ["N", 0.5893, 0.8768, 0.0107], ["O", 0.3366, 0.3972, 0.0351], ["Y", 0.4957, 0.0701, 0.2092], ["Ta", 0.6922, 0.5773, 0.0448], ["Y", 0.7176, 0.446, 0.7622], ["O", 0.7734, 0.3245, 0.6246], ["N", 0.0032, 0.3387, 0.4144], ["Y", 0.0246, 0.8966, 0.7478], ["Y", 0.5177, 0.1904, 0.7829], ["O", 0.3553, 0.9985, 0.0706], ["O", 0.508, 0.1333, 0.9811], ["O", 0.1677, 0.4735, 0.6658], ["O", 0.196, 0.0829, 0.4101], ["Y", 0.3332, 0.4204, 0.5752], ["N", 0.7055, 0.4444, 0.1356], ["Y", 0.4288, 0.4472, 0.8641], ["Ta", 0.3589, 0.1524, 0.4606], ["O", 0.5949, 0.3477, 0.8846], ["O", 0.9784, 0.4578, 0.1949], ["N", 0.2048, 0.9325, 0.6649], ["Y", 0.2877, 0.1947, 0.0038], ["O", 0.8301, 0.2182, 0.0973], ["Y", 0.579, 0.9779, 0.6002], ["O", 0.701, 0.3755, 0.39], ["Y", 0.1572, 0.4639, 0.078], ["N", 0.1316, 0.6098, 0.2251], ["O", 0.7123, 0.119, 0.5079], ["Y", 0.0562, 0.185, 0.5107], ["O", 0.1021, 0.2738, 0.0445], ["O", 0.7783, 0.6146, 0.4038], ["N", 0.7929, 0.5321, 0.9215], ["N", 0.2281, 0.7569, 0.4312], ["Y", 0.397, 0.3642, 0.2285], ["O", 0.3276, 0.1854, 0.1991], ["O", 0.2401, 0.2427, 0.5597], ["N", 0.4148, 0.0088, 0.7831], ["Y", 0.9358, 0.6712, 0.9253], ["Y", 0.1292, 0.1798, 0.2401], ["O", 0.168, 0.0761, 0.8994], ["Y", 0.4529, 0.7119, 0.0781], ["N", 0.4621, 0.8117, 0.63], ["Ta", 0.0997, 0.458, 0.3428], ["O", 0.0763, 0.8021, 0.9102], ["O", 0.8826, 0.2895, 0.8644], ["Ta", 0.3432, 0.8641, 0.7389], ["O", 0.3369, 0.2664, 0.8272], ["N", 0.2384, 0.5148, 0.4242], ["Y", 0.8351, 0.1502, 0.6948], ["N", 0.452, 0.1394, 0.5929], ["O", 0.0009, 0.5758, 0.4313], ["N", 0.0829, 0.0227, 0.1266], ["O", 0.501, 0.564, 0.4818], ["N", 0.6694, 0.0601, 0.7599], ["N", 0.7053, 0.0206, 0.2602], ["Y", 0.772, 0.2111, 0.2849], ["N", 0.9455, 0.11, 0.3186], ["N", 0.925, 0.8534, 0.2935], ["O", 0.8984, 0.5261, 0.6669], ["O", 0.2998, 0.7726, 0.1689], ["O", 0.0084, 0.7795, 0.5895], ["Y", 0.7543, 0.9312, 0.8782], ["Y", 0.1967, 0.8832, 0.0363], ["Y", 0.9896, 0.1329, 0.9619], ["Y", 0.6198, 0.548, 0.3267], ["N", 0.3583, 0.8203, 0.9087], ["Ta", 0.5039, 0.6466, 0.625], ["Y", 0.1343, 0.6293, 0.5592], ["O", 0.852, 0.7862, 0.7913], ["Ta", 0.9351, 0.9904, 0.1984], ["O", 0.9118, 0.0281, 0.8248], ["Y", 0.8187, 0.975, 0.4368], ["O", 0.5656, 0.2467, 0.2069], ["Ta", 0.4591, 0.9606, 0.9461], ["Y", 0.0218, 0.4035, 0.7599], ["O", 0.5231, 0.3664, 0.6728], ["Y", 0.6495, 0.261, 0.0393], ["N", 0.3902, 0.571, 0.713], ["O", 0.2007, 0.3644, 0.2412], ["O", 0.8446, 0.9593, 0.0513], ["O", 0.5358, 0.5769, 0.9726], ["O", 0.425, 0.3022, 0.4167], ["O", 0.4408, 0.0321, 0.3808], ["Y", 0.1237, 0.9061, 0.4742], ["O", 0.0481, 0.2189, 0.7002], ["O", 0.7215, 0.8566, 0.5472], ["O", 0.8317, 0.6898, 0.0926], ["Y", 0.2349, 0.1322, 0.7274], ["Y", 0.8574, 0.4466, 0.4871], ["Ta", 0.2705, 0.66, 0.3032], ["O", 0.957, 0.0263, 0.5705], ["Y", 0.6043, 0.2795, 0.5241], ["O", 0.4138, 0.5679, 0.2384], ["O", 0.0406, 0.504, 0.9318], ["Y", 0.7164, 0.8532, 0.1618]]}, "structure_after_r2scan": {"lattice_angstrom": [[11.414, 0.274, -0.505], [0.274, 11.507, 0.497], [-0.505, 0.497, 11.491]], "sites_fractional": [["O", 0.6232, 0.6765, 0.1825], ["Y", 0.8102, 0.7277, 0.5968], ["Y", 0.8902, 0.3767, 0.0174], ["Y", 0.9409, 0.6922, 0.2762], ["O", 0.6658, 0.6033, 0.6541], ["N", 0.6186, 0.8644, 0.9545], ["O", 0.3298, 0.3987, 0.0431], ["Y", 0.5002, 0.0604, 0.2334], ["Ta", 0.6967, 0.5586, 0.0645], ["Y", 0.7045, 0.4267, 0.767], ["O", 0.7772, 0.3445, 0.6234], ["N", 0.9774, 0.3437, 0.4229], ["Y", 0.0208, 0.8911, 0.7289], ["Y", 0.5255, 0.1866, 0.7853], ["O", 0.4889, 0.8941, 0.1423], ["O", 0.4991, 0.1122, 0.0024], ["O", 0.1779, 0.4737, 0.6796], ["O", 0.2013, 0.0801, 0.4128], ["Y", 0.3344, 0.4081, 0.601], ["N", 0.7391, 0.409, 0.1376], ["Y", 0.4375, 0.4436, 0.8919], ["Ta", 0.349, 0.162, 0.4663], ["O", 0.6005, 0.3244, 0.9026], ["O", 0.9998, 0.3757, 0.1917], ["N", 0.2046, 0.9366, 0.6874], ["Y", 0.3037, 0.2059, 0.9999], ["O", 0.8586, 0.1886, 0.0836], ["Y", 0.5532, 0.9761, 0.6006], ["O", 0.6701, 0.4305, 0.3979], ["Y", 0.1494, 0.4495, 0.082], ["N", 0.1091, 0.5806, 0.2217], ["O", 0.7651, 0.1824, 0.4585], ["Y", 0.0553, 0.1775, 0.5036], ["O", 0.1157, 0.2715, 0.023], ["O", 0.7757, 0.6535, 0.4177], ["N", 0.7705, 0.5374, 0.9243], ["N", 0.1649, 0.7506, 0.3959], ["Y", 0.4075, 0.3749, 0.238], ["O", 0.3198, 0.1415, 0.1833], ["O", 0.2256, 0.2542, 0.546], ["N", 0.4213, 0.0046, 0.802], ["Y", 0.9184, 0.6709, 0.9301], ["Y", 0.1336, 0.17, 0.2207], ["O", 0.1984, 0.073, 0.9168], ["Y", 0.4375, 0.7007, 0.1007], ["N", 0.4644, 0.8131, 0.6637], ["Ta", 0.096, 0.4397, 0.3446], ["O", 0.064, 0.7956, 0.9145], ["O", 0.8828, 0.2999, 0.8475], ["Ta", 0.3474, 0.867, 0.7657], ["O", 0.3447, 0.2774, 0.8171], ["N", 0.2285, 0.5071, 0.4319], ["Y", 0.848, 0.1606, 0.6704], ["N", 0.4197, 0.1369, 0.6146], ["O", 0.9936, 0.5621, 0.4163], ["N", 0.0626, 0.0201, 0.1137], ["O", 0.4594, 0.639, 0.4768], ["N", 0.677, 0.0831, 0.7192], ["N", 0.7038, 0.0393, 0.2198], ["Y", 0.8459, 0.2787, 0.2906], ["N", 0.9651, 0.1121, 0.3147], ["N", 0.9098, 0.8802, 0.2948], ["O", 0.9313, 0.5477, 0.6498], ["O", 0.2667, 0.7539, 0.165], ["O", 0.9985, 0.7845, 0.5734], ["Y", 0.7639, 0.9404, 0.8542], ["Y", 0.1801, 0.8841, 0.0258], ["Y", 0.0097, 0.1362, 0.9373], ["Y", 0.5969, 0.6035, 0.36], ["N", 0.3553, 0.8235, 0.9391], ["Ta", 0.5013, 0.6545, 0.6348], ["Y", 0.1093, 0.6212, 0.5553], ["O", 0.8479, 0.7915, 0.7757], ["Ta", 0.912, 0.0203, 0.1789], ["O", 0.9259, 0.0284, 0.8126], ["Y", 0.7933, 0.0049, 0.4113], ["O", 0.5408, 0.25, 0.2047], ["Ta", 0.4792, 0.9441, 0.9688], ["Y", 0.0305, 0.406, 0.7603], ["O", 0.5384, 0.3507, 0.6632], ["Y", 0.6586, 0.2172, 0.0766], ["N", 0.4135, 0.5549, 0.7237], ["O", 0.2165, 0.3436, 0.2651], ["O", 0.8336, 0.9463, 0.039], ["O", 0.5279, 0.5591, 0.0101], ["O", 0.4246, 0.306, 0.4259], ["O", 0.4735, 0.0534, 0.4183], ["Y", 0.0737, 0.9138, 0.4333], ["O", 0.0526, 0.2162, 0.7034], ["O", 0.7027, 0.8868, 0.5282], ["O", 0.8327, 0.6742, 0.1046], ["Y", 0.2442, 0.1299, 0.7296], ["Y", 0.8461, 0.4718, 0.4938], ["Ta", 0.2433, 0.6467, 0.3077], ["O", 0.9533, 0.0241, 0.5631], ["Y", 0.6158, 0.2878, 0.51], ["O", 0.4089, 0.568, 0.2543], ["O", 0.0248, 0.5028, 0.9312], ["Y", 0.7037, 0.8562, 0.1421]]}, "run_times": ["r²SCAN and HSE06 on the channel's crystal in our DFT code (8 atoms): 8 s on 16 vCPUs (Intel Xeon).", "melt, quench and vibrations of the glass with PET-MAD, 6 runs (99 atoms): 2,468 to 2,972 s each on 4 vCPUs (AMD EPYC).", "r²SCAN relaxation of the glass in our DFT code, 6 runs (99 atoms): 147 to 1,969 s each on 16 vCPUs (AMD EPYC, Intel Xeon).", "levels of the glass in our DFT code, once with HSE06 and twice with dielectric-dependent PBE0, 6 runs (99 atoms): 269 to 788 s each on 16 vCPUs (Intel Xeon).", "melt and quench of the insulator on the channel with PET-MAD, 10 runs (275 atoms): 1,098 to 1,495 s each on 16 vCPUs (AMD EPYC).", "r²SCAN relaxation of the stack in our DFT code, 10 runs (371 atoms): 267 to 527 s each on 16 vCPUs (AMD EPYC, Intel Xeon)."]}